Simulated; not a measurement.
{"formula": "Ba(BF4)2", "space_group": "C2/m", "property": "dielectric response", "method": {"name": "r²SCAN perturbation theory, at 0 K", "program": "dft", "known_error": "In our tests against measurements, in r²SCAN, electronic permittivities of main-group and closed-shell compounds were typically 4% too high (65 crystals), and static ones under 20 were 4% off (85, mostly measured at room temperature)."}, "notes": ["The indices and the reflectance, at normal incidence, hold well below the gap and above the vibrations, and the polarisability is by Clausius and Mossotti's relation. A single permittivity is a mean over directions, and the single index and the reflectance follow from the mean electronic permittivity. The principal indices are listed lowest first, and the birefringence is their spread.", "Tensors have x along a and y in the plane of a and b, and a Born tensor is that of the atom at its site's listed position, with a row for each direction of the field. An element's sites are numbered in the structure's order.", "The listed frequencies are harmonic, at Γ and transverse, with each degenerate set given once. Stability away from Γ wasn't calculated.", "The remaining notes are on the crystal's structure and ground state.", "The gap of a halide in r²SCAN is typically 25 to 35% too narrow, by our tests."], "structure": {"cell": {"a": 12.531, "b": 5.024, "c": 4.746, "beta": 111.95}, "sites": [["Ba", "2a", 0, 0, 0], ["B", "4i", 0.3481, 0, 0.2873], ["F", "4i", 0.2293, 0, 0.1421], ["F", "4i", 0.4004, 0, 0.0686], ["F", "8j", 0.1153, 0.2711, 0.5345]], "relaxed_in": "r²SCAN", "starting_structure": "a measured one from the Crystallography Open Database"}, "values": {"static_permittivity": 6.61, "electronic_permittivity": 2.01, "ionic_permittivity": 4.6, "refractive_index": 1.42, "principal_refractive_indices": [1.409, 1.421, 1.424], "birefringence": 0.015, "reflectance_below_the_gap": 0.03, "electronic_polarisability_Å3_per_formula_unit": 8.34, "static_permittivity_tensor": [[6.47, 0, -1.25], [0, 7.04, 0], [-1.25, 0, 6.33]], "electronic_permittivity_tensor": [[2.02, 0, 0.02], [0, 2.02, 0], [0.02, 0, 2.0]], "born_charges_e": [{"site": "Ba", "mean": 2.69, "tensor": [[2.69, 0, 0.13], [0, 2.74, 0], [0.16, 0, 2.65]]}, {"site": "B", "mean": 2.45, "tensor": [[2.55, 0, 0.13], [0, 2.41, 0], [0.1, 0, 2.39]]}, {"site": "F1", "mean": -0.96, "tensor": [[-1.53, 0, -0.44], [0, -0.58, 0], [-0.43, 0, -0.75]]}, {"site": "F2", "mean": -0.96, "tensor": [[-1.09, 0, 0.39], [0, -0.89, 0], [0.39, 0, -0.91]]}, {"site": "F3", "mean": -0.94, "tensor": [[-0.64, -0.12, -0.07], [-0.11, -1.16, -0.45], [-0.07, -0.45, -1.03]]}], "infrared_active_frequencies_cm-1": [71, 77, 107, 120, 143, 147, 360, 368, 511, 516, 524, 779, 988, 1048, 1083], "permittivity_that_each_adds": [0.84, 1.41, 0.42, 0.58, 0.76, 0.09, 0.0, 0.0, 0.0, 0.0, 0.01, 0.0, 0.16, 0.16, 0.17], "other_optical_frequencies_cm-1": [54, 82, 93, 126, 144, 167, 345, 353, 521, 533, 534, 785, 995, 1041, 1108], "highest_polar_longitudinal_frequency_cm-1": 1215}, "ground_state": {"method": "r²SCAN", "program": "dft", "energy_above_hull_meV_per_atom": 0, "magnetic_order": "none"}, "notes_on_the_results": {"notes": ["Of the 4.60 that the ions add to the mean permittivity, 1.41 comes from the vibration at 77 cm⁻¹ (kinetic energy 57% F and 40% Ba), 0.84 from that at 71 cm⁻¹ (73% F and 25% Ba) and 0.76 from that at 143 cm⁻¹ (50% Ba and 46% F). The polar vibrations' mean frequency, weighted by what each adds and taken over inverse squares, is 94 cm⁻¹.", "The lowest optical vibration's kinetic energy is 96% F, and the highest one's 81% B and 19% F.", "The structure's symmetry forbids piezoelectricity."]}, "run_times": {"this_property": ["r²SCAN DFPT Γ-point phonons, permittivity and Born charges with their ground state (11 atoms, 64 k-points, 64-point k-mesh for the density and further k-points of its own for the field's response): 14 s on 16 vCPUs (AMD EPYC)."]}}